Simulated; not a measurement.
{"formula": "Li4FeRhO6", "space_group": "C2", "property": "magnetocrystalline anisotropy and orbital moments", "method": {"name": "r²SCAN with spin–orbit coupling, by second variation with a local stand-in for r²SCAN's exchange–correlation kernel in the spins' response", "program": "dft", "known_error": "On 20 ferromagnetic metals in our tests, given their measured structures and orders, it had the measured easy direction for 15 and the anisotropy constant within a factor of two for 10, but another order can reverse its sign."}, "notes": ["The finest k-mesh has 3,584 points, with 69 empty bands and a smearing of 0.1 eV.", "The remaining notes are on the crystal's structure and ground state.", "r²SCAN+U can choose the wrong magnetic order, or give one to a crystal that really has none."], "caution": "The crystal's structure or ground state is in some doubt; see the notes after the results.", "values": {"anisotropy_constant_MJ_per_m3": null}, "structure": {"cell": {"a": 5.061, "b": 8.757, "c": 5.037, "beta": 109.72}, "sites": [["Li", "2a", 0, 0, 0], ["Li", "2a", 0, 0.3226, 0], ["Li", "2a", 0, 0.6598, 0], ["Li", "2b", 0, 0.1613, 0.5], ["Fe", "2b", 0, 0.828, 0.5], ["Rh", "2b", 0, 0.4943, 0.5], ["O", "4c", 0.2285, 0.661, 0.734], ["O", "4c", 0.2484, 0.8362, 0.2693], ["O", "4c", 0.2471, 0.4868, 0.2691]], "relaxed_in": "r²SCAN+U (U = 2.5 eV on Fe)", "starting_structure": "a calculated one from the Open Quantum Materials Database"}, "ground_state": {"method": "r²SCAN+U", "program": "dft", "energy_above_hull_meV_per_atom": 5, "magnetic_order": "ferrimagnetic"}, "notes_on_the_results": {"notes": ["None of the figures below is given as a value, since it is an oxide or a halide that comes out as a metal, which is often false and then spoils the anisotropy.", "Spin–orbit coupling is added to the collinear state by second variation. In r²SCAN the spin moments within atomic spheres are Fe 3.37, Rh −0.52 μB. This calculation leaves out the U, so its moments and gap differ from the ground state's. The net spin moment gives μ₀M = 0.33 T. The magnetic atoms are taken to be those of Fe and Rh.", "The easiest direction comes out as [0.30 0 1]. Spins along b cost 0.272 meV per magnetic atom more, and along [1 0 0.04], the hardest, 0.282. The barrier between the first two is K = 0.83 MJ/m³, to within about 0.21 from the k-points and their smearing.", "Orbital moments within atomic spheres, in second variation, with the spins along [0.30 0 1] and then along b, and positive where parallel to the atom's spin: Fe 0.015 and 0.017; Rh 0.055 and 0.054 μB.", "In the calculated order, spins are opposed in all of the Fe–Rh pairs at 2.92 Å. The real crystal's pattern can be another.", "The remaining notes are on the crystal's structure and ground state.", "The crystal comes out as a metal with its U, which suits insulators: a U favours moments, and an order of charges or orbitals that would open a gap can be missed.", "The ground state leaves out spin–orbit coupling, which is strong on Rh, and can change or remove the moments, and with them the order and any gap."]}, "run_times": {"this_property": ["r²SCAN single point with force-theorem magnetic anisotropy, 2 runs (12 atoms, 448 k-points, spin-polarised): 72 s and 4.3 min (3,584-point k-mesh for the non-self-consistent bands) on 16 vCPUs (Intel Xeon).", "pymatgen, Ewald sums of magnetic dipoles: 1 s on 4 vCPUs (AMD EPYC).", "Together these used 88 vCPU-minutes."]}}